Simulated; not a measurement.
{"series": "Ions by the loss of vinyl from SiHₙ(vinyl), in the gas", "what_changes": "the number of H ligands, n", "about": "These values are gathered from the members' own records, and the series may have further members that aren't given here. A pair of members is compared in the methods that have both. The methods disagree on it if two put it in opposite orders, each by more than any stated margin, and it's otherwise too close to tell if one is within that margin. Signs are counted likewise. A percentage is null where the mean size is within the margin. Agreement between methods doesn't show that they're right.", "quantities": [{"quantity": "the threshold at 0 K of dissociative attachment, with the electron on what is lost, in eV", "methods_and_checks": ["A threshold is the least energy that an electron has to bring for the parts at rest, with no barrier or resonance calculated, and a negative one means that the step gives out energy. Single points in PySCF, in a triple-zeta basis with diffuse functions (quadruple zeta for CCSD(T)), on ωB97X-D3(BJ) structures, with a shared spin–orbit shift and, unless the value is vertical, zero-point energy. A member may never have been made. Each ion has the lowest form that any start reached. Other isomers weren't searched for, and may lie lower. Thresholds of attachment aren't checked against measurements."], "members": [{"member": "e⁻ + Si(vinyl) → Si + C2H3⁻", "ωB97M-V": 2.82, "PBE0-D3(BJ)": 2.94, "r²SCAN-D4": 2.91, "B2GP-PLYP-D3(BJ)": 2.81, "CCSD(T)": 2.74}, {"member": "e⁻ + SiH(vinyl) → SiH + C2H3⁻", "ωB97M-V": 2.96, "PBE0-D3(BJ)": 3.0, "r²SCAN-D4": 2.92, "B2GP-PLYP-D3(BJ)": 2.99, "CCSD(T)": 2.93}, {"member": "e⁻ + SiH2(vinyl) → SiH2 + C2H3⁻", "ωB97M-V": 2.39, "PBE0-D3(BJ)": 2.83, "r²SCAN-D4": 2.91, "B2GP-PLYP-D3(BJ)": 2.65, "CCSD(T)": 2.49}, {"member": "e⁻ + SiH3(vinyl) → SiH3 + C2H3⁻", "ωB97M-V": 3.43, "PBE0-D3(BJ)": 3.41, "r²SCAN-D4": 3.29, "B2GP-PLYP-D3(BJ)": 3.46, "CCSD(T)": 3.4}], "agreement": {"margin": 0.05, "all methods": {"on_each_member's_sign": {"agree": 4, "disagree": 0}, "on_each_pair's_order": {"agree": 3, "disagree": 0, "too_close_to_tell": 3}}, "PBE0-D3(BJ) against ωB97M-V": {"on_each_member's_sign": {"agree": 4, "disagree": 0}, "on_each_pair's_order": {"agree": 6, "disagree": 0}, "mean_difference": 0.145, "mean_absolute_difference_as_percent_of_the_mean_size": 5.3, "mean_absolute_difference_in_changes_between_members_as_percent_of_their_mean_size": 44.8}, "r²SCAN-D4 against ωB97M-V": {"on_each_member's_sign": {"agree": 4, "disagree": 0}, "on_each_pair's_order": {"agree": 3, "disagree": 0, "too_close_to_tell": 3}, "mean_difference": 0.108, "mean_absolute_difference_as_percent_of_the_mean_size": 6.8, "mean_absolute_difference_in_changes_between_members_as_percent_of_their_mean_size": 64.7}, "B2GP-PLYP-D3(BJ) against ωB97M-V": {"on_each_member's_sign": {"agree": 4, "disagree": 0}, "on_each_pair's_order": {"agree": 6, "disagree": 0}, "mean_difference": 0.0775, "mean_absolute_difference_as_percent_of_the_mean_size": 2.8, "mean_absolute_difference_in_changes_between_members_as_percent_of_their_mean_size": 24.8}, "CCSD(T) against ωB97M-V": {"on_each_member's_sign": {"agree": 4, "disagree": 0}, "on_each_pair's_order": {"agree": 6, "disagree": 0}, "mean_difference": -0.01, "mean_absolute_difference_as_percent_of_the_mean_size": 2.1, "mean_absolute_difference_in_changes_between_members_as_percent_of_their_mean_size": 16.6}}}, {"quantity": "the threshold at 0 K of dissociative ionisation, in eV", "methods_and_checks": ["A threshold is the least energy that an electron has to bring for the parts at rest, with no barrier or resonance calculated, and a negative one means that the step gives out energy. Single points in PySCF, in a triple-zeta basis with diffuse functions (quadruple zeta for CCSD(T)), on ωB97X-D3(BJ) structures, with a shared spin–orbit shift and, unless the value is vertical, zero-point energy. A member may never have been made. Each ion has the lowest form that any start reached. Other isomers weren't searched for, and may lie lower. The check that follows covers only the members that are marked as within it. On 16 measured thresholds of dissociative ionisation (of halomethanes, three hydrides and three carbonyls), ωB97M-V is off by a mean of 0.25 eV (2.1%), which passes the limit of 3% that was set beforehand, as do its trends."], "members": [{"member": "e⁻ + Si(vinyl) → Si⁺ + C2H3 + 2 e⁻", "ωB97M-V": 11.41, "PBE0-D3(BJ)": 11.66, "r²SCAN-D4": 11.66, "B2GP-PLYP-D3(BJ)": 11.41, "CCSD(T)": 11.52}, {"member": "e⁻ + SiH(vinyl) → SiH⁺ + C2H3 + 2 e⁻", "ωB97M-V": 11.39, "PBE0-D3(BJ)": 11.6, "r²SCAN-D4": 11.58, "B2GP-PLYP-D3(BJ)": 11.46, "CCSD(T)": 11.51}, {"member": "e⁻ + SiH2(vinyl) → SiH2⁺ + C2H3 + 2 e⁻", "ωB97M-V": 12.13, "PBE0-D3(BJ)": 12.28, "r²SCAN-D4": 12.24, "B2GP-PLYP-D3(BJ)": 12.15, "CCSD(T)": 12.26}, {"member": "e⁻ + SiH3(vinyl) → SiH3⁺ + C2H3 + 2 e⁻", "ωB97M-V": 12.1, "PBE0-D3(BJ)": 12.16, "r²SCAN-D4": 12.09, "B2GP-PLYP-D3(BJ)": 12.08, "CCSD(T)": 12.17}], "agreement": {"margin": 0.05, "all methods": {"on_each_member's_sign": {"agree": 4, "disagree": 0}, "on_each_pair's_order": {"agree": 4, "disagree": 0, "too_close_to_tell": 2}}, "PBE0-D3(BJ) against ωB97M-V": {"on_each_member's_sign": {"agree": 4, "disagree": 0}, "on_each_pair's_order": {"agree": 4, "disagree": 0, "too_close_to_tell": 2}, "mean_difference": 0.167, "mean_absolute_difference_as_percent_of_the_mean_size": 1.4, "mean_absolute_difference_in_changes_between_members_as_percent_of_their_mean_size": 21.6}, "r²SCAN-D4 against ωB97M-V": {"on_each_member's_sign": {"agree": 4, "disagree": 0}, "on_each_pair's_order": {"agree": 4, "disagree": 0, "too_close_to_tell": 2}, "mean_difference": 0.135, "mean_absolute_difference_as_percent_of_the_mean_size": 1.2, "mean_absolute_difference_in_changes_between_members_as_percent_of_their_mean_size": 29.6}, "B2GP-PLYP-D3(BJ) against ωB97M-V": {"on_each_member's_sign": {"agree": 4, "disagree": 0}, "on_each_pair's_order": {"agree": 4, "disagree": 0, "too_close_to_tell": 2}, "mean_difference": 0.0175, "mean_absolute_difference_as_percent_of_the_mean_size": 0.2, "mean_absolute_difference_in_changes_between_members_as_percent_of_their_mean_size": 10.0}, "CCSD(T) against ωB97M-V": {"on_each_member's_sign": {"agree": 4, "disagree": 0}, "on_each_pair's_order": {"agree": 4, "disagree": 0, "too_close_to_tell": 2}, "mean_difference": 0.107, "mean_absolute_difference_as_percent_of_the_mean_size": 0.9, "mean_absolute_difference_in_changes_between_members_as_percent_of_their_mean_size": 6.5}}}, {"quantity": "the threshold at 0 K of dissociative attachment, with the electron on what remains, in eV", "methods_and_checks": ["A threshold is the least energy that an electron has to bring for the parts at rest, with no barrier or resonance calculated, and a negative one means that the step gives out energy. Single points in PySCF, in a triple-zeta basis with diffuse functions (quadruple zeta for CCSD(T)), on ωB97X-D3(BJ) structures, with a shared spin–orbit shift and, unless the value is vertical, zero-point energy. A member may never have been made. Each ion has the lowest form that any start reached. Other isomers weren't searched for, and may lie lower. Thresholds of attachment aren't checked against measurements."], "members": [{"member": "e⁻ + Si(vinyl) → Si⁻ + C2H3", "ωB97M-V": 2.24, "PBE0-D3(BJ)": 2.02, "r²SCAN-D4": 1.84, "B2GP-PLYP-D3(BJ)": 2.16, "CCSD(T)": 2.01}, {"member": "e⁻ + SiH(vinyl) → SiH⁻ + C2H3", "ωB97M-V": 2.54, "PBE0-D3(BJ)": 2.17, "r²SCAN-D4": 1.92, "B2GP-PLYP-D3(BJ)": 2.45, "CCSD(T)": 2.35}, {"member": "e⁻ + SiH2(vinyl) → SiH2⁻ + C2H3", "ωB97M-V": 2.11, "PBE0-D3(BJ)": 2.11, "r²SCAN-D4": 1.99, "B2GP-PLYP-D3(BJ)": 2.22, "CCSD(T)": 2.09}, {"member": "e⁻ + SiH3(vinyl) → SiH3⁻ + C2H3", "ωB97M-V": 2.68, "PBE0-D3(BJ)": 2.62, "r²SCAN-D4": 2.48, "B2GP-PLYP-D3(BJ)": 2.82, "CCSD(T)": 2.7}], "agreement": {"margin": 0.05, "all methods": {"on_each_member's_sign": {"agree": 4, "disagree": 0}, "on_each_pair's_order": {"agree": 4, "disagree": 2}}, "PBE0-D3(BJ) against ωB97M-V": {"on_each_member's_sign": {"agree": 4, "disagree": 0}, "on_each_pair's_order": {"agree": 5, "disagree": 1}, "mean_difference": -0.163, "mean_absolute_difference_as_percent_of_the_mean_size": 6.8, "mean_absolute_difference_in_changes_between_members_as_percent_of_their_mean_size": 63.2}, "r²SCAN-D4 against ωB97M-V": {"on_each_member's_sign": {"agree": 4, "disagree": 0}, "on_each_pair's_order": {"agree": 4, "disagree": 2}, "mean_difference": -0.335, "mean_absolute_difference_as_percent_of_the_mean_size": 14.0, "mean_absolute_difference_in_changes_between_members_as_percent_of_their_mean_size": 84.6}, "B2GP-PLYP-D3(BJ) against ωB97M-V": {"on_each_member's_sign": {"agree": 4, "disagree": 0}, "on_each_pair's_order": {"agree": 5, "disagree": 1}, "mean_difference": 0.02, "mean_absolute_difference_as_percent_of_the_mean_size": 4.4, "mean_absolute_difference_in_changes_between_members_as_percent_of_their_mean_size": 43.8}, "CCSD(T) against ωB97M-V": {"on_each_member's_sign": {"agree": 4, "disagree": 0}, "on_each_pair's_order": {"agree": 5, "disagree": 1}, "mean_difference": -0.105, "mean_absolute_difference_as_percent_of_the_mean_size": 4.8, "mean_absolute_difference_in_changes_between_members_as_percent_of_their_mean_size": 45.8}}}]}